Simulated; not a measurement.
{"material": "amorphous SiO₂/largely crystalline HfO₂ with an oxide layer of Sc, at 3.6×10¹⁴ cations/cm²", "family": "thinner and thicker dipole layers between amorphous silica and largely crystalline hafnia", "design": {"dopant": "Sc", "codopant": null, "share": 50, "cations": 4}, "added_cations_1e14_per_cm2": {"Sc": 3.63}, "method": "Learned potentials made this structure. NEP89 quenched the two films, and PET-MAD relaxed them, and then, with every mass set to 25 u, melted the middle of the stack at 5000 K, held it at 3200 K for 4.5 ps, cooled it to 1400 K in 9 ps and then to 100 K, and relaxed it. r²SCAN at 500 eV (PAW, Γ point, dipole correction) then relaxed it for up to 12 steps, towards 0.12 eV/Å. Atoms tagged 0 stayed where the potentials put them, and those tagged 2 moved as one body. The undoped stacks' and crystalline oxides' values were calculated beforehand in the DFT code, with the same PAW files. A threshold shift is the vacuum step of a blank, which is the same stack with a layer of HfO₂, less this stack's. The blank's layer has as many cations as this one. What HSE06 adds to the blank is taken from a blank with eight. No cell was tested for whether bonds still join the silica to the hafnia.", "check_against_measurements": "At this dose the method failed its check. With La, Al and Y, mean shifts from the blank were 0.165 V off, where predicting no shift gives 0.166, though the three came out in the measured order. From the stack with no layer, which wasn't the check's zero, they were 0.05 V off. The measured values were interpolated or scaled from other doses, and the other elements and quantities are unchecked at this one. Measured with Sc alone, in other stacks: −0.05 V for a whole film of its oxide, with fixed charge taken out (Adachi et al., ECS Transactions 11(4), 157, 2007).", "limits": "There is no silicon channel, gate metal or fixed charge, and the layer was put at the interface by hand. The potentials have no explicit long-range electrostatics. PET-MAD's energies favour large dipoles more than r²SCAN's do, so it probably exaggerates differences between layers. The slab's free faces can set its gap. The melt's height is fixed by an assumed volume for each oxide, which the added thickness mostly repeats.", "note": "This is one small glass. Its step scatters from glass to glass by 0.6 to 1.2 V, depending on the layer, so only the mean of many is a prediction. A state's shares are as the DFT code divides it among the atoms, and another division would give other shares.", "zero_of_the_shifts": "The blank only adds HfO₂ to HfO₂, which should shift nothing, yet its vacuum step lies 0.21 ± 0.05 V from that of the stack with no layer, for an unknown cause. So the zero of these shifts is unsure by about that much, and those from the blank were mostly more negative than the measured ones. This layer's mean shift is negative from the blank and positive from the stack with no layer, so the calculation doesn't show which way it moves a threshold.", "threshold_shift_of_all_cells_V": {"mean": -0.007, "standard_error": 0.067, "cells": 128, "mean_from_the_stack_with_no_layer": 0.206}, "r2SCAN": {"vacuum_step_hafnia_less_silica_eV": -1.81, "slab_gap_eV": 3.906, "highest_filled_state_shares": {"O": 0.96, "Si": 0.04, "Hf": 0.0, "Sc": 0.01}, "lowest_empty_state_shares": {"O": 0.4, "Si": 0.0, "Hf": 0.6, "Sc": 0.0}, "threshold_shift_V": 0.482, "largest_force_left_eV_per_angstrom": 0.301, "dopants": {"Sc": {"effective_coordination_number": 3.97, "oxygen_bond_angstrom": 2.03, "share_of_its_oxygens_on_Si": 0.71, "share_of_its_oxygens_on_Hf": 0.47}}, "Si_O_Si_bridges": 42, "oxygens_on_one_Si": 13, "O_O_bonds": 0}, "structure_from_the_learned_potentials": {"cell_angstrom": [10.5, 10.5, 27.0], "elements": "O Si O O Si O O O Si O O O Si Si O O Si O O Si Si Si O O O O O O O Si Si O O Si O Si Si O Si O O O O O O O Si O O Si O Si O Si O Si O O O Si O O O Si O O Si Si O O O O O O Hf O O Hf O Hf O Hf O O Hf O O O O O O Hf O O Hf Hf O O Hf O Hf O O O O O O Hf Hf Hf O Hf O Hf Hf O Hf O O O O Hf O O O Hf Hf O O Hf O O O Hf O O Hf O O O Hf O O O Sc O O O Sc Sc O O O Sc", "tags": "1110100111100111100000000110110111001101000010001111101001101001000010112221222212112121221121211111221121111122211211221122122112221211122212211111111111", "positions_angstrom": [[6.558, 6.288, 11.839], [9.775, 7.467, 11.216], [5.122, 5.316, 9.259], [5.727, 4.44, 7.254], [5.131, 7.126, 11.681], [9.86, 3.636, 5.855], [4.069, 10.345, 7.593], [5.026, 0.356, 11.904], [2.093, 2.098, 10.63], [7.048, 3.917, 9.652], [6.888, 6.768, 8.694], [3.89, 1.062, 5.251], [5.192, 7.603, 6.039], [5.584, 1.6, 11.03], [9.14, 6.509, 12.347], [0.321, 6.546, 10.326], [1.462, 6.909, 9.206], [2.062, 2.992, 5.603], [9.553, 6.292, 6.013], [6.739, 4.906, 8.412], [4.602, 10.347, 6.048], [10.162, 10.208, 6.481], [0.714, 2.523, 7.791], [4.682, 3.587, 5.167], [3.867, 2.398, 7.509], [5.123, 8.377, 12.722], [2.054, 1.84, 12.242], [0.279, 1.008, 5.683], [9.151, 2.418, 9.566], [7.902, 8.018, 8.981], [3.622, 2.554, 5.89], [1.657, 8.515, 9.276], [1.86, 4.247, 13.407], [4.259, 9.767, 12.836], [6.201, 0.14, 6.216], [4.479, 6.776, 8.882], [2.024, 5.467, 14.471], [0.733, 1.193, 10.156], [4.22, 1.172, 8.535], [3.077, 1.053, 9.77], [7.399, 4.626, 5.279], [4.439, 8.884, 5.341], [8.222, 4.952, 7.726], [5.248, 6.187, 5.244], [5.561, 1.269, 9.391], [1.017, 6.368, 7.72], [5.783, 4.693, 5.662], [9.318, 7.638, 8.348], [7.638, 5.24, 14.097], [7.83, 5.565, 12.509], [3.923, 10.253, 14.32], [1.733, 2.625, 13.664], [0.223, 8.641, 11.869], [8.778, 4.847, 6.179], [4.708, 2.916, 11.295], [7.301, 9.563, 6.718], [8.658, 9.953, 5.94], [2.114, 3.608, 10.22], [2.745, 9.356, 12.248], [10.303, 7.266, 7.104], [7.188, 1.829, 11.256], [10.142, 0.188, 8.035], [4.367, 7.405, 7.409], [8.005, 3.045, 10.577], [7.586, 9.566, 8.321], [0.325, 8.695, 6.45], [10.347, 1.604, 8.802], [0.586, 2.57, 6.175], [8.36, 4.063, 11.881], [6.732, 8.081, 6.316], [8.45, 8.16, 10.518], [4.919, 7.763, 10.144], [9.013, 9.279, 19.819], [5.514, 6.556, 20.018], [2.014, 8.03, 21.404], [5.901, 7.512, 16.536], [3.755, 1.634, 21.828], [0.26, 0.194, 20.298], [5.507, 4.027, 19.821], [0.26, 5.443, 20.305], [8.798, 7.47, 16.472], [5.516, 8.029, 21.408], [5.423, 2.346, 16.035], [0.244, 5.187, 18.173], [7.261, 0.192, 20.305], [3.714, 5.196, 18.095], [7.259, 1.632, 21.833], [7.238, 2.611, 17.785], [0.264, 9.325, 21.771], [2.011, 6.556, 20.016], [3.46, 6.154, 14.618], [9.088, 3.668, 17.703], [2.01, 1.306, 20.012], [9.186, 4.904, 16.074], [9.008, 2.779, 21.409], [2.038, 9.091, 17.716], [3.811, 7.974, 17.959], [0.272, 7.927, 17.992], [7.215, 1.3, 16.084], [5.513, 5.034, 16.203], [2.008, 2.778, 21.405], [7.267, 9.326, 21.781], [1.703, 4.908, 16.026], [7.461, 2.014, 14.272], [3.763, 6.886, 21.828], [3.884, 10.464, 18.097], [0.2, 2.302, 14.176], [5.401, 3.617, 17.612], [0.15, 0.903, 15.945], [4.023, 6.525, 16.529], [0.26, 1.631, 21.829], [3.761, 5.443, 20.303], [9.012, 6.556, 20.017], [3.876, 0.983, 15.992], [1.986, 3.784, 17.738], [9.01, 1.309, 20.016], [0.208, 6.51, 16.549], [2.028, 0.155, 16.446], [3.766, 9.328, 21.779], [0.265, 6.883, 21.832], [0.446, 2.588, 17.588], [9.099, 9.154, 17.71], [5.519, 9.276, 19.823], [5.511, 1.305, 20.019], [7.416, 5.217, 18.039], [9.014, 8.03, 21.406], [7.26, 5.441, 20.306], [0.429, 9.906, 14.598], [5.703, 10.367, 16.156], [3.76, 0.192, 20.302], [7.251, 4.074, 21.782], [2.017, 9.277, 19.818], [3.565, 2.617, 17.614], [5.508, 2.78, 21.407], [8.862, 10.389, 16.149], [0.16, 10.429, 18.087], [5.471, 9.185, 17.726], [9.002, 4.028, 19.824], [7.265, 6.882, 21.833], [2.008, 4.027, 19.822], [7.339, 6.015, 16.149], [0.253, 4.074, 21.779], [3.756, 4.077, 21.779], [2.687, 2.213, 14.873], [1.33, 8.562, 13.726], [7.29, 10.05, 18.232], [9.062, 2.364, 16.119], [3.965, 6.058, 11.923], [3.817, 4.564, 10.689], [8.814, 3.318, 14.312], [2.035, 7.612, 16.295], [2.939, 6.255, 9.352], [0.804, 6.573, 14.33], [1.552, 9.734, 10.707]]}, "structure_after_r2SCAN": {"cell_angstrom": [10.5, 10.5, 27.0], "elements": "O Si O O Si O O O Si O O O Si Si O O Si O O Si Si Si O O O O O O O Si Si O O Si O Si Si O Si O O O O O O O Si O O Si O Si O Si O Si O O O Si O O O Si O O Si Si O O O O O O Hf O O Hf O Hf O Hf O O Hf O O O O O O Hf O O Hf Hf O O Hf O Hf O O O O O O Hf Hf Hf O Hf O Hf Hf O Hf O O O O Hf O O O Hf Hf O O Hf O O O Hf O O Hf O O O Hf O O O Sc O O O Sc Sc O O O Sc", "tags": "1110100111100111100000000110110111001101000010001111101001101001000010112221222212112121221121211111221121111122211211221122122112221211122212211111111111", "positions_angstrom": [[6.693, 6.172, 11.713], [9.853, 7.526, 11.191], [5.121, 5.314, 9.26], [5.727, 4.44, 7.254], [5.31, 7.084, 11.576], [9.86, 3.636, 5.855], [4.069, 10.345, 7.593], [5.168, 0.362, 11.898], [2.121, 2.08, 10.542], [7.027, 3.894, 9.632], [6.917, 6.75, 8.702], [3.89, 1.062, 5.251], [5.192, 7.603, 6.039], [5.65, 1.614, 10.99], [9.247, 6.545, 12.33], [0.348, 6.552, 10.302], [1.478, 6.935, 9.187], [2.062, 2.992, 5.603], [9.553, 6.292, 6.013], [6.739, 4.906, 8.412], [4.602, 10.347, 6.048], [10.162, 10.208, 6.481], [0.714, 2.523, 7.791], [4.682, 3.587, 5.167], [3.867, 2.398, 7.509], [5.452, 8.341, 12.596], [2.272, 1.73, 12.116], [0.279, 1.008, 5.683], [9.136, 2.415, 9.475], [7.91, 8.018, 8.989], [3.622, 2.554, 5.89], [1.668, 8.54, 9.222], [2.534, 4.186, 13.16], [4.464, 9.637, 12.67], [6.201, 0.14, 6.216], [4.479, 6.776, 8.882], [2.509, 5.471, 14.16], [0.726, 1.218, 10.159], [4.22, 1.172, 8.535], [3.072, 1.017, 9.71], [7.399, 4.626, 5.279], [4.439, 8.884, 5.341], [8.222, 4.952, 7.726], [5.248, 6.187, 5.244], [5.574, 1.257, 9.371], [1.017, 6.368, 7.72], [5.783, 4.693, 5.662], [9.318, 7.638, 8.348], [7.865, 5.09, 13.931], [8.004, 5.522, 12.369], [4.003, 9.95, 14.185], [2.179, 2.608, 13.491], [0.324, 8.678, 11.791], [8.778, 4.847, 6.179], [4.754, 2.91, 11.265], [7.301, 9.563, 6.718], [8.658, 9.953, 5.94], [2.133, 3.592, 10.165], [3.008, 9.201, 12.027], [10.303, 7.266, 7.104], [7.243, 1.849, 11.218], [10.142, 0.188, 8.035], [4.367, 7.405, 7.409], [8.041, 3.042, 10.496], [7.586, 9.566, 8.321], [0.325, 8.695, 6.45], [10.347, 1.604, 8.802], [0.586, 2.57, 6.175], [8.565, 4.063, 11.713], [6.732, 8.081, 6.316], [8.485, 8.168, 10.519], [5.008, 7.775, 10.09], [9.451, 9.01, 19.502], [5.951, 6.288, 19.701], [2.452, 7.762, 21.087], [6.373, 7.271, 16.325], [4.193, 1.366, 21.511], [0.698, -0.075, 19.981], [5.944, 3.758, 19.504], [0.698, 5.174, 19.988], [9.218, 7.303, 16.167], [5.954, 7.761, 21.091], [5.845, 2.122, 15.738], [0.699, 4.971, 17.845], [7.699, -0.076, 19.988], [4.191, 4.949, 17.833], [7.697, 1.363, 21.516], [7.661, 2.37, 17.501], [0.701, 9.057, 21.454], [2.449, 6.287, 19.699], [3.854, 6.337, 14.376], [9.528, 3.488, 17.394], [2.448, 1.038, 19.695], [9.63, 4.75, 15.761], [9.445, 2.51, 21.092], [2.37, 9.003, 17.373], [4.078, 7.766, 17.368], [0.693, 7.682, 17.76], [7.641, 1.093, 15.746], [5.978, 4.779, 15.92], [2.446, 2.509, 21.088], [7.704, 9.057, 21.464], [2.364, 4.958, 15.792], [7.906, 1.859, 13.969], [4.201, 6.618, 21.511], [4.289, 10.221, 17.796], [0.649, 2.498, 14.054], [5.855, 3.357, 17.338], [0.544, 0.858, 15.622], [4.546, 6.21, 16.233], [0.698, 1.363, 21.512], [4.199, 5.174, 19.986], [9.45, 6.288, 19.7], [4.263, 0.81, 15.756], [2.441, 3.612, 17.42], [9.448, 1.04, 19.699], [0.598, 6.382, 16.223], [2.382, 0.163, 16.248], [4.203, 9.06, 21.462], [0.702, 6.615, 21.515], [0.894, 2.439, 17.223], [9.526, 8.961, 17.398], [5.956, 9.008, 19.506], [5.949, 1.036, 19.702], [7.872, 4.981, 17.758], [9.452, 7.761, 21.089], [7.698, 5.173, 19.989], [0.888, 10.2, 14.09], [6.085, 10.143, 15.816], [4.198, -0.076, 19.985], [7.689, 3.806, 21.465], [2.455, 9.009, 19.501], [4.003, 2.402, 17.357], [5.945, 2.512, 21.09], [9.322, 10.223, 15.851], [0.57, 10.221, 17.827], [5.867, 8.964, 17.379], [9.44, 3.76, 19.507], [7.703, 6.614, 21.516], [2.446, 3.758, 19.505], [7.788, 5.834, 15.896], [0.691, 3.806, 21.462], [4.194, 3.809, 21.462], [3.148, 2.129, 14.658], [1.833, 8.627, 13.748], [7.695, 9.798, 17.893], [9.418, 2.225, 15.828], [4.1, 6.087, 11.867], [3.82, 4.553, 10.697], [9.185, 3.256, 14.04], [1.95, 7.958, 15.707], [2.951, 6.283, 9.375], [1.162, 6.366, 14.036], [1.621, 9.733, 10.681]]}, "run_times": ["melt and quench of 2 cells with the learned potential PET-MAD, 64 runs (154 atoms): 1,883 to 4,346 s each on 4 vCPUs (AMD EPYC, Intel Xeon).", "r²SCAN relaxation, 128 runs (154 atoms): 101 to 874 s each on 16 vCPUs (AMD EPYC, Intel Xeon).", "HSE06 single point, 4 runs (154 atoms): 328 to 434 s each on 16 vCPUs (AMD EPYC)."]}